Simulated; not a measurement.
{"title": "Dissociative adsorption, on bare MgO(100): WF₆ dissociates at its bond to F", "sort": "dissociative adsorption", "process": "Steps of this sort occur in chemical vapour and atomic layer deposition. These molecules and this surface are one of many combinations that were calculated for comparison, and need not be a working process.", "equation": "WF₆ → WF₅* + F*", "notation": "A star marks what is bound to the surface.", "surface": "bare MgO(100)", "molecules": ["WF₆, tungsten hexafluoride"], "series": [{"series": "on several surfaces: WF₆ dissociates at its bond to F", "what_changes": "the surface", "here": "bare MgO(100)"}], "method": {"slab": "The slab was cut from the bulk crystal, with 3 planes, of which the lowest is held. Its back is bare and relaxed. The cell has r²SCAN+rVV10's own lattice constants. For this record DFT relaxed all but the 32 held atoms of the slab's 96 (Mg₄₈O₄₈), in a periodic cell of 11.87 by 11.87 Å at 90° (1.41 nm²) that is 22.5 Å high.", "dft": "Plane-wave PAW DFT in our DFT code, with a cutoff of 570 eV (around which the plane waves fade out), the Γ point alone, Gaussian smearing of 0.01 eV and a dipole correction. Each gas is one molecule in a box, at the same cutoff. Structures were converged on r²SCAN+rVV10's own forces, to 0.03 eV/Å unless a doubt says otherwise, by our optimiser, in which a learned potential only chooses the next point. Each energy is then a single point with a search for lower electronic states, magnetic ones included. The values in HSE06-D3(BJ), rev-vdW-DF2, RPBE and ωB97M-V are such single points on r²SCAN+rVV10's structures, and not those methods' own minima or saddles. RPBE has no dispersion term, so can put a state that dispersion binds, as it does a large adsorbed molecule, far too high.", "search": "Paths were searched with the potential PET-MAD (PET-MAD-S 1.6, learned from r²SCAN without spin), with D3(BJ) added. From 2 choices of reacting atoms it relaxed 203 poses with the bonds half made, tried to climb from 15 of them to saddles, and drove the bonds from 20 other starts, and found 21 paths, repeats included. A second learned potential made 126 further searches for saddles and relaxed 200 poses of the adsorbed gas. The path that is given began as the second potential's proposal. 4 of the lowest paths were then tried in DFT. The record gives one that runs downhill from the gas if there is one, and otherwise the lowest, preferring those without side reactions. Each saddle has a negative curvature in DFT, and was followed down on both sides. A lower path, or another reaction altogether, may exist. Any barrier between the gas and the path's start wasn't searched for in DFT.", "zero_point_terms": "They are harmonic, from the vibrations of 17 atoms at and around the reacting bonds, with all the others held. Each is for r²SCAN+rVV10's own states, and needn't suit a method whose value is between others.", "warnings": "The optimiser's points go through the program's interface for dynamics, which can warn of a trajectory's energy whenever the search jumps to an unrelated structure. A real change of electronic state at a given structure shows against its single point, and is then listed as a doubt."}, "known_errors": ["This sort of step missed our check against measurements. Against 2 measured activation energies of water's and methanol's sticking on Si(001), with zero-point terms added, r²SCAN+rVV10 was off by 0.45 eV on average (123% of their mean size), and too low in each. On the same structures the error was 0.27 eV (74%) in HSE06-D3(BJ), 0.33 eV (92%) in rev-vdW-DF2, 0.15 eV (40%) in RPBE. An apparent activation energy of sticking is only a rough measure of the saddle's energy from the gas. No precursor was checked.", "In 97 random steps of this kind, searched with one potential, a second search with twice the tries found a path more than 0.1 eV lower, or one with no barrier, in 16, where barriers averaged 0.9 eV. Three slower ones hadn't ended, and neither search can find a mechanism that wasn't among its routes.", "On our structures, mostly of non-metals, VASP's single points repeated 133 of r²SCAN+rVV10's barriers to 0.008 eV on average (1% of their mean size), and 159 reaction energies to 0.012 eV (1%). A finer k-mesh moved such values by under 0.01 eV on average (under 1%), and by 0.17 eV at most.", "Energies are electronic ones, extrapolated to no smearing, with no zero-point, thermal or entropy terms and no spin–orbit coupling. They hold for this slab and coverage, and the slab's size wasn't varied for this case."], "reacting_bonds": {"site_and_mechanism": "with the molecule's W brought to an O atom bonded to five Mg, and its F to a Mg atom bonded to five O, across the bond between those", "bonds_to_form": ["W97–O90", "F99–Mg74"], "bonds_to_break": ["W97–F99"], "bonds_free_to_break_or_stay": ["O90–Mg74"]}, "outcome": "One saddle was found on the path.", "values": [{"quantity": "barrier", "definition": "The energy of the saddle less that of the path's start.", "eV": {"r²SCAN+rVV10": 1.38, "HSE06-D3(BJ)": 1.31, "rev-vdW-DF2": 1.19, "RPBE": 0.82, "ωB97M-V": 1.32}, "agreement": "The slab's 4 methods with dispersion span 0.19 eV, or 14% of r²SCAN+rVV10's value.", "zero_point_term_to_add_eV": {"r²SCAN+rVV10": -0.02}}, {"quantity": "saddle's energy from the gas", "definition": "The energy of the saddle less that of the reactants apart. It's negative where the saddle lies below the gas's level.", "eV": {"r²SCAN+rVV10": -0.92, "HSE06-D3(BJ)": -1.05, "rev-vdW-DF2": -0.58, "RPBE": 0.19, "ωB97M-V": -0.88}, "agreement": "The slab's 4 methods with dispersion agree on the sign, and span 0.47 eV, or 51% of r²SCAN+rVV10's value. RPBE, without dispersion, has the opposite sign to r²SCAN+rVV10.", "zero_point_term_to_add_eV": {"r²SCAN+rVV10": 0.04}}, {"quantity": "reverse barrier", "definition": "The energy of the saddle less that of the path's end.", "eV": {"r²SCAN+rVV10": 2.32, "HSE06-D3(BJ)": 2.28, "rev-vdW-DF2": 2.15, "RPBE": 1.97, "ωB97M-V": 2.37}, "agreement": "The slab's 4 methods with dispersion span 0.22 eV, or 9% of r²SCAN+rVV10's value.", "zero_point_term_to_add_eV": {"r²SCAN+rVV10": 0.0}}, {"quantity": "adsorption energy", "definition": "The energy of the path's start less that of the reactants apart. It's negative where the gas binds. The value includes a change of the surface's own, in which Mg42–O90 parted. Only places near the reacting sites were searched.", "eV": {"r²SCAN+rVV10": -2.3, "HSE06-D3(BJ)": -2.35, "rev-vdW-DF2": -1.77, "RPBE": -0.63, "ωB97M-V": -2.2}, "agreement": "The slab's 4 methods with dispersion agree on the sign, and span 0.58 eV, or 25% of r²SCAN+rVV10's value. RPBE, without dispersion, has the same sign as r²SCAN+rVV10.", "zero_point_term_to_add_eV": {"r²SCAN+rVV10": 0.06}}, {"quantity": "reaction energy", "definition": "The energy of the path's end less that of the reactants apart. It's negative where the step releases energy. The product is the minimum in which this path ends, and may not be the lowest.", "eV": {"r²SCAN+rVV10": -3.24, "HSE06-D3(BJ)": -3.33, "rev-vdW-DF2": -2.73, "RPBE": -1.78, "ωB97M-V": -3.25}, "agreement": "The slab's 4 methods with dispersion agree on the sign, and span 0.60 eV, or 19% of r²SCAN+rVV10's value. RPBE, without dispersion, has the same sign as r²SCAN+rVV10.", "zero_point_term_to_add_eV": {"r²SCAN+rVV10": 0.03}}, {"quantity": "reaction energy to the lowest product found", "definition": "The same equation's energy, to the lowest product of a separate search over sites and conformers, which a learned potential proposed and DFT relaxed. No path to that product was calculated. This case's series take this value. Its route or site, before it relaxed: with the molecule's W brought to an O atom bonded to five Mg, and its F to a Mg atom bonded to five O, across the bond between those. In it Mg74 is bonded to F103, O85, O89, O58, O86 and F99; O90 is bonded to W97 and Mg75; W97 is bonded to O90, F102, F100, F101, F98, F103 and O86; F99 is bonded to Mg42, Mg79, Mg78, Mg75 and Mg74.", "eV": {"r²SCAN+rVV10": -3.71, "HSE06-D3(BJ)": -3.84, "rev-vdW-DF2": -3.11, "RPBE": -1.98, "ωB97M-V": -3.72}, "agreement": "The slab's 4 methods with dispersion agree on the sign, and span 0.73 eV, or 20% of r²SCAN+rVV10's value. RPBE, without dispersion, has the same sign as r²SCAN+rVV10."}], "rate_constants": {"about": "log₁₀ of rates in s⁻¹ over one saddle at one site, by harmonic transition-state theory. Each takes its method's energies, and r²SCAN+rVV10's quantum vibrations of the atoms that the zero-point terms cover, with those under 50 cm⁻¹ raised to that. The spread is that of the methods with dispersion. It isn't the whole error, since tunnelling, other paths, anharmonic motion and the other atoms' entropy are left out. None is given where a barrier is too low for the theory, or from a molecule that the method binds by under 3kT. They haven't been checked against measurements, and aren't rates of growth or etching.", "tables": [{"of": "From the path's start over the saddle. The molecule can desorb instead, so this doesn't rank gases by how readily they react.", "rates": [{"celsius": 100, "log10_per_second": {"r²SCAN+rVV10": -5.1, "HSE06-D3(BJ)": -4.2, "rev-vdW-DF2": -2.5, "RPBE": 2.4, "ωB97M-V": -4.3}, "spread_in_decades": 2.6}, {"celsius": 200, "log10_per_second": {"r²SCAN+rVV10": -1.2, "HSE06-D3(BJ)": -0.4, "rev-vdW-DF2": 0.9, "RPBE": 4.8, "ωB97M-V": -0.5}, "spread_in_decades": 2.1}, {"celsius": 300, "log10_per_second": {"r²SCAN+rVV10": 1.4, "HSE06-D3(BJ)": 2.0, "rev-vdW-DF2": 3.1, "RPBE": 6.3, "ωB97M-V": 1.9}, "spread_in_decades": 1.7}, {"celsius": 400, "log10_per_second": {"r²SCAN+rVV10": 3.2, "HSE06-D3(BJ)": 3.7, "rev-vdW-DF2": 4.6, "RPBE": 7.4, "ωB97M-V": 3.7}, "spread_in_decades": 1.4}]}, {"of": "Backwards from the path's end over the saddle.", "rates": [{"celsius": 100, "log10_per_second": {"r²SCAN+rVV10": -18.8, "HSE06-D3(BJ)": -18.2, "rev-vdW-DF2": -16.5, "RPBE": -14.1, "ωB97M-V": -19.4}, "spread_in_decades": 2.9}, {"celsius": 200, "log10_per_second": {"r²SCAN+rVV10": -12.1, "HSE06-D3(BJ)": -11.7, "rev-vdW-DF2": -10.3, "RPBE": -8.4, "ωB97M-V": -12.6}, "spread_in_decades": 2.3}, {"celsius": 300, "log10_per_second": {"r²SCAN+rVV10": -7.8, "HSE06-D3(BJ)": -7.5, "rev-vdW-DF2": -6.3, "RPBE": -4.7, "ωB97M-V": -8.2}, "spread_in_decades": 1.9}, {"celsius": 400, "log10_per_second": {"r²SCAN+rVV10": -4.8, "HSE06-D3(BJ)": -4.5, "rev-vdW-DF2": -3.5, "RPBE": -2.2, "ωB97M-V": -5.1}, "spread_in_decades": 1.6}]}]}, "states": {"about": "All of these are r²SCAN+rVV10's, unless a key names another method. An atom's number is its place in the cell, and a bonded neighbour is any atom within about 1.3 times the sum of the covalent radii, which at a saddle can be a mere contact. Energies count from the surface before the step, with any arriving gas far away. An imaginary wavenumber is from DFT's curvature along a direction that the optimiser's model gave, so its size is a lower limit. A slab's gap and edges are those of the whole thin slab at its k-points, surface states and underside included, so they aren't the material's own. Where a molecule has no bound empty level, its LUMO is a state of its box. The dipole is the whole cell's, and is positive where its positive end is on top.", "in_order": [{"state": "the surface before the step", "is": "a minimum", "lengths_Å": {"O90–Mg74": 2.1}, "bonded_neighbours_Å": {"Mg74": "O58 2.08, O90 2.10, O89 2.10, O85 2.10, O86 2.10", "O90": "Mg74 2.10, Mg79 2.10, Mg78 2.10, Mg75 2.10, Mg42 2.12"}, "bader_charges_e": {"Mg74": 1.74, "O90": -1.74}, "gap_eV": {"r²SCAN+rVV10": 4.09, "HSE06-D3(BJ)": 4.89}, "band_edges_from_the_vacuum_eV": {"r²SCAN+rVV10": {"highest_filled": -5.45, "lowest_empty": -1.36}, "HSE06-D3(BJ)": {"highest_filled": -6.1, "lowest_empty": -1.22}}, "dipole_e_Å": 0.0}, {"state": "the arriving gas", "is": "a molecule of WF₆", "lengths_Å": {"W97–F99": 1.84}, "bonded_neighbours_Å": {"W97": "F103 1.84, F102 1.84, F101 1.84, F98 1.84, F99 1.84, F100 1.84", "F99": "W97 1.84"}, "bader_charges_e": {"W97": 3.51, "F99": -0.58}, "homo_lumo_gap_eV": {"r²SCAN+rVV10": 5.94, "HSE06-D3(BJ)": 7.39}}, {"state": "the path's start", "is": "a minimum", "energy_eV": -2.3, "lengths_Å": {"W97–O90": 1.94, "F99–Mg74": 3.48, "W97–F99": 1.93, "O90–Mg74": 2.27}, "bonded_neighbours_Å": {"Mg74": "O85 2.01, O86 2.11, O89 2.11, O58 2.14, O90 2.27, F101 2.06", "O90": "W97 1.94, Mg74 2.27, Mg78 2.27, Mg75 2.28, Mg79 2.28", "W97": "F103 1.86, F98 1.86, F101 1.93, F102 1.93, F99 1.93, F100 1.93, O90 1.94", "F99": "W97 1.93, Mg75 2.06"}, "bader_charges_e": {"Mg74": 1.75, "O90": -1.39, "W97": 3.41, "F99": -0.7, "sum over the atoms from the gas": -0.53}, "gap_eV": {"r²SCAN+rVV10": 1.57, "HSE06-D3(BJ)": 2.59}, "dipole_e_Å": -0.77, "other_bonds_since_the_reactants": "Mg74–F101, Mg75–F99, Mg78–F102 and Mg79–F100 formed, and Mg42–O90 parted"}, {"state": "the saddle", "is": "a saddle", "energy_eV": -0.92, "lengths_Å": {"W97–O90": 1.75, "F99–Mg74": 2.95, "W97–F99": 2.02, "O90–Mg74": 2.85}, "angles_deg": {"F99–W97–O90": 84, "Mg74–O90–W97": 95, "W97–F99–Mg74": 87, "O90–Mg74–F99": 52}, "imaginary_wavenumber_per_cm": 110, "bonded_neighbours_Å": {"Mg74": "O85 1.97, O86 2.13, O89 2.14, O58 2.44, F101 2.01", "O90": "W97 1.75, Mg78 1.91", "W97": "O90 1.75, F102 1.85, F103 1.85, F98 1.87, F99 2.02, F101 2.06, F100 2.06", "F99": "Mg75 1.88, W97 2.02"}, "bader_charges_e": {"Mg74": 1.76, "O90": -1.14, "W97": 3.39, "F99": -0.79, "sum over the atoms from the gas": -0.76}, "gap_eV": {"r²SCAN+rVV10": 3.23, "HSE06-D3(BJ)": 4.28}, "dipole_e_Å": -1.29, "other_bonds_since_the_reactants": "Mg74–F101, Mg75–F99 and Mg79–F100 formed, and Mg42–O90, Mg75–O90 and Mg79–O90 parted"}, {"state": "the path's end", "is": "a minimum", "energy_eV": -3.24, "lengths_Å": {"W97–O90": 1.71, "F99–Mg74": 2.24, "W97–F99": 2.9, "O90–Mg74": 3.59}, "bonded_neighbours_Å": {"Mg74": "O85 2.00, O86 2.10, O89 2.10, O58 2.13, F101 2.01, F99 2.24", "O90": "W97 1.71, Mg78 2.22", "W97": "O90 1.71, F102 1.85, F103 1.85, F98 1.94, F101 1.95, F100 1.95", "F99": "Mg42 2.14, Mg75 2.23, Mg79 2.24, Mg74 2.24, Mg78 2.25"}, "bader_charges_e": {"Mg74": 1.76, "O90": -0.93, "W97": 3.3, "F99": -0.95, "sum over the atoms from the gas": -1.02}, "gap_eV": {"r²SCAN+rVV10": 2.07, "HSE06-D3(BJ)": 3.15}, "dipole_e_Å": -0.66, "other_bonds_since_the_reactants": "Mg42–F99, Mg74–F101, Mg75–F98, Mg75–F99, Mg78–F99, Mg79–F99 and Mg79–F100 formed, and Mg42–O90, Mg75–O90 and Mg79–O90 parted"}]}, "structures": {"about": "Positions in Å of the reacting groups and the atoms that hold them, with the vacuum along +z. The slab is periodic in its plane, so two bonded atoms may be printed a cell apart. The minima and saddles are r²SCAN+rVV10's.", "the path's start": "Mg42 7.40 4.44 8.04; O58 5.94 2.98 8.16; Mg74 5.81 2.87 10.29; Mg75 5.82 6.01 10.30; Mg78 8.98 2.87 10.29; Mg79 8.98 6.01 10.30; O85 4.40 1.45 10.22; O86 4.42 4.44 10.20; O89 7.40 1.48 10.23; O90 7.40 4.44 10.75; W97 7.40 4.43 12.69; F98 7.40 5.58 14.15; F99 5.97 5.69 12.33; F100 8.82 5.69 12.32; F101 5.96 3.20 12.32; F102 8.84 3.20 12.32; F103 7.40 3.26 14.13", "the saddle": "Mg42 7.40 4.44 7.99; O58 5.95 2.99 8.16; Mg74 5.76 2.81 10.59; Mg75 5.75 6.09 10.26; Mg78 9.05 2.79 10.22; Mg79 9.03 6.08 10.59; O85 4.39 1.44 10.25; O86 4.43 4.44 10.21; O89 7.38 1.46 10.22; O90 8.24 3.60 11.75; W97 7.53 4.31 13.19; F98 6.45 5.38 14.28; F99 6.46 5.38 11.85; F100 8.60 5.95 12.55; F101 5.89 3.24 12.55; F102 9.02 4.45 14.28; F103 7.39 2.81 14.28", "the path's end": "Mg42 7.40 4.44 8.06; O58 5.93 2.97 8.15; Mg74 5.81 2.86 10.27; Mg75 5.82 6.02 10.31; Mg78 8.98 2.86 10.31; Mg79 8.98 6.03 10.27; O85 4.40 1.45 10.22; O86 4.44 4.45 10.21; O89 7.40 1.48 10.22; O90 8.63 3.21 12.47; W97 7.51 4.33 13.09; F98 6.21 5.63 12.45; F99 7.39 4.45 10.20; F100 8.59 5.71 12.23; F101 6.13 3.25 12.23; F102 8.35 5.14 14.53; F103 6.70 3.49 14.53"}, "run_times": ["search for the step's paths with the learned potential PET-MAD and D3(BJ) (103 atoms): 3,542 s on 16 vCPUs (AMD EPYC).", "first guesses at the step's saddles with the learned potential PET-MAD and D3(BJ) (103 atoms): 318 s on 16 vCPUs (AMD EPYC).", "searches for saddles and their ends with a learned potential, and not DFT, 3 runs (103 atoms): 17 to 128 s each on one shared H100.", "turning groups about their bonds, with no energies: 3 s on 4 vCPUs (AMD EPYC).", "relaxations with a learned potential, and not DFT, 2 runs (103 atoms): 29 to 50 s each on one shared H100.", "checks of the proposed structures with the learned potential PET-MAD and D3(BJ), 2 runs (103 atoms): 30 to 210 s each on 8 vCPUs (AMD EPYC, Intel Xeon).", "r²SCAN+rVV10 relaxation in our DFT code, with the learned potential PET-MAD choosing the steps, 5 runs (96 to 103 atoms): 35 to 242 s each on 16 vCPUs (AMD EPYC, Intel Xeon).", "r²SCAN+rVV10 single point in our DFT code, with a search for lower electronic states, 8 runs (96 to 103 atoms): 117 to 264 s each on 16 vCPUs (AMD EPYC, AMD EPYC 9755, Intel Xeon).", "r²SCAN+rVV10 relaxation of a molecule in our DFT code, with the learned potential PET-MAD choosing the steps (7 atoms): 19 s on 8 vCPUs (AMD EPYC).", "r²SCAN+rVV10 single point of a molecule in our DFT code, with a search for lower electronic states (7 atoms): 31 s on 8 vCPUs (AMD EPYC).", "r²SCAN+rVV10 search for saddles and their ends in our DFT code, with the learned potential PET-MAD choosing the steps (103 atoms): 1,523 s on 16 vCPUs (Intel Xeon).", "search for the lowest product with the learned potential PET-MAD and D3(BJ) (103 atoms): 226 s on 16 vCPUs (Intel Xeon).", "rev-vdW-DF2 single point in our DFT code, with a search for lower electronic states, 2 runs (96 to 103 atoms): 39 to 40 s each on 16 vCPUs (AMD EPYC, Intel Xeon).", "RPBE single point in our DFT code, with a search for lower electronic states, 2 runs (96 to 103 atoms): 44 to 76 s each on 16 vCPUs (Intel Xeon).", "HSE06-D3(BJ) single point in our DFT code, with a search for lower electronic states, 2 runs (96 to 103 atoms): 12 to 13 s each on one H100.", "ωB97M-V single point in our DFT code, with a search for lower electronic states, 2 runs (96 to 103 atoms): 19 to 24 s each on one H100.", "rev-vdW-DF2 single point of a molecule in our DFT code, with a search for lower electronic states (7 atoms): 14 s on 8 vCPUs (AMD EPYC).", "RPBE single point of a molecule in our DFT code, with a search for lower electronic states (7 atoms): 11 s on 8 vCPUs (AMD EPYC).", "HSE06-D3(BJ) single point of a molecule in our DFT code, with a search for lower electronic states (7 atoms): 12 s on one H200.", "ωB97M-V single point of a molecule in our DFT code, with a search for lower electronic states (7 atoms): 14 s on one H200.", "rev-vdW-DF2 single points on 3 structures in our DFT code, with a search for lower electronic states (103 atoms): 406 s on 16 vCPUs (Intel Xeon).", "RPBE single points on 3 structures in our DFT code, with a search for lower electronic states (103 atoms): 160 s on 16 vCPUs (Intel Xeon).", "HSE06-D3(BJ) single points on 3 structures in our DFT code, with a search for lower electronic states (103 atoms): 49 s on one H100.", "ωB97M-V single points on 3 structures in our DFT code, with a search for lower electronic states (103 atoms): 71 s on one H100.", "r²SCAN+rVV10 force constants by finite differences in our DFT code, 4 runs (96 to 103 atoms): 554 to 1,312 s each on 16 vCPUs (AMD EPYC, AMD EPYC 9755, Intel Xeon, Intel Xeon 6975P-C).", "r²SCAN+rVV10 force constants by finite differences in our DFT code (7 atoms): 131 s on 8 vCPUs (AMD EPYC)."]}